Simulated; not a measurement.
{"formula": "Ta3TeI4Br3", "space_group": "P3m1", "property": "band gap", "method": {"name": "HSE06, without phonons or spin–orbit coupling, but for the values that name the coupling", "program": "dft", "known_error": "We have no test on such crystals, and in our tests on other compounds of early transition metals HSE06 was usually wider than the measured gap, mostly an edge of absorption, by 0.4 to 1.0 eV."}, "notes": ["The change that spin–orbit coupling makes to the gap is from HSE06 made self-consistent with it.", "Coordinates of k are in the reciprocal axes of the conventional cell."], "values": {"band_gap_eV": 1.44, "gap_type": "direct", "valence_top_at": "M", "conduction_bottom_at": "M", "least_direct_gap_eV": 1.44, "band_gap_with_spin_orbit_eV": 1.36, "gap_type_with_spin_orbit": "indirect", "least_direct_gap_with_spin_orbit_eV": 1.4}, "structure": {"cell": {"a": 7.482, "c": 6.822}, "sites": [["Ta", "3d", 0.1301, 0.8699, 0], ["Te", "1a", 0, 0, 0.3099], ["I", "1b", "1/3", "2/3", 0.7748], ["I", "3d", 0.502, 0.498, 0.2242], ["Br", "3d", 0.8356, 0.1644, 0.7551]], "relaxed_in": "r²SCAN+rVV10", "starting_structure": "a calculated one, made by putting other elements into a structure from the Materials Project or the Crystallography Open Database and relaxing it with the learned potential PET-OMat"}, "ground_state": {"method": "r²SCAN+rVV10", "program": "dft", "energy_above_hull_meV_per_atom": 0, "band_gap_eV": 0.9, "band_gap_with_spin_orbit_eV": 0.86, "magnetic_order": "none"}, "notes_on_the_results": {"notes": ["The valence bands are as high at a point near k = (0.38, 0, 0.04), to within 0.01 eV."]}, "run_times": {"this_property": ["HSE06 single point with band energies, 2 runs (11 atoms): 23 s (18 k-points, bands at 3 k-points) and 77 s (4×4×4 k-mesh, bands at 4 k-points) on 16 vCPUs (Intel Xeon).", "HSE06+SOC single point with band energies (11 atoms, 18 k-points, bands at 3 k-points): 2.7 min on 32 vCPUs (Intel Xeon).", "Together these used 1.9 vCPU-hours."]}}